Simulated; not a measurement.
{"formula": "Ca3RuO6", "space_group": "R-3", "property": "surface energy and work function", "of": {"face": "(2 1 -3 4)", "termination": "Ca3O6, with 2 Ru at 0.26 Å beneath it as cut"}, "method": {"name": "r²SCAN on a slab", "program": "dft", "known_error": "In our r²SCAN tests on four faces of Fe and Ni, work functions were 0.25 to 1.0 eV too low, and Fe's mean surface energy matched measurement; other magnets' are untested."}, "notes": ["The slab was started in the crystal's magnetic order, and no other was tried at the face.", "The surface stress is rough: in our test on one face of a metal, it went from 0.8 to 1.9 N/m with the mesh and the thickness.", "The moments are sizes, for each element's outermost atoms, however deep those lie. Each is within a sphere whose radius is about 0.4 of its atom's shortest bond, so a change in that bond at the face changes the value by that alone.", "The cut breaks 11.9 Ca–O (2.30 to 2.41 Å) and 3.0 Ru–O (1.92 Å) bonds per nm², for the two new faces together.", "The slab is bare and stoichiometric. A learned potential (PET-OMat) chose its cut and starting positions, from which r²SCAN relaxed it. A reconstruction may have been missed, and no other thickness was tried.", "The remaining notes are on the crystal's structure and ground state.", "Without a U, r²SCAN can turn an insulating oxide or halide with moments into a metal.", "r²SCAN can give a metal moments that are too large, or that the real one lacks, and can choose the wrong order."], "caution": "Some of these results are doubtful; see the notes after them.", "structure": {"cell": {"a": 9.33, "c": 10.862}, "sites": [["Ca", "18f", 0.0423, 0.2693, 0.2023], ["Ru", "3a", 0, 0, 0], ["Ru", "3b", 0, 0, 0.5], ["O", "18f", 0.0265, 0.1843, 0.4032], ["O", "18f", 0.027, 0.1791, 0.8964]], "relaxed_in": "r²SCAN", "starting_structure": "a calculated one from the Open Quantum Materials Database", "slab": {"atoms": 120, "thickness_A": 12.2, "surface_cell": {"a": 6.49, "b": 20.73, "gamma": 88.8}}}, "values": {"surface_energy_J_per_m2": 0.89, "work_function_eV": 4.77, "tensile_surface_stress_averaged_over_directions_N_per_m": -0.1, "outer_atoms_move_out_from_slab_middle_A": {"Ca": {"least": -0.44, "greatest": 0.06}, "O": {"least": -0.21, "greatest": 0.79}}, "moment_within_spheres_of_topmost_atoms_μB": {"Ru": {"least": 0.51, "greatest": 0.88}}, "their_moment_within_spheres_in_the_crystal_μB": {"Ru": 1.11}}, "ground_state": {"method": "r²SCAN", "program": "dft", "energy_above_hull_meV_per_atom": 10, "magnetic_order": "ferromagnetic"}, "notes_on_the_results": {"notes": ["Relaxing moves O atoms by up to 1.2 Å, so the values are of a face that has rearranged, and may no longer end as it was cut.", "The remaining notes are on the crystal's structure and ground state.", "The Ru ions lie on a symmetry axis and, by a rough count from the net moment, may have their d level partly filled. Uniform strains that split it led to no clearly lower state, but no run started from a Jahn–Teller distortion that alternates from ion to ion. So r²SCAN could have missed a gap that needs such a distortion, or an order of the orbitals or charges.", "The ground state leaves out spin–orbit coupling, which is strong on Ru, and can change or remove the moments, and with them the order and any gap."]}, "run_times": {"this_property": ["The learned potential PET-OMat, first guess at the structure, which DFT may not use (20 atoms): 12 s on 4 vCPUs (AMD EPYC).", "The learned potential PET-OMat, screening and relaxations of candidate slabs, 4 runs: from 52 s (at most 96 atoms, 1 face) to 6.0 min (at most 96 atoms, 12 faces) on 16 vCPUs, summing to 14 min.", "r²SCAN relaxation in a fixed cell, 4 runs (spin-polarised, cell with vacuum): from 3.8 min (40 atoms, 36 k-points, 6 steps) to 12 min (120 atoms, 12 k-points, 11 steps) on 16 vCPUs (AMD EPYC), summing to 28 min.", "r²SCAN single point, 7 runs (spin-polarised): from 93 s (20 atoms, 864 k-points) to 9.8 min (120 atoms, 27 k-points, cell with vacuum) on 16 vCPUs (AMD EPYC), summing to 38 min.", "Together these used 21 vCPU-hours.", "These runs were for 4 cuts of its faces together."]}}